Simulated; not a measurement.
{"material": "amorphous SiO₂/largely crystalline HfO₂ with an oxide layer of Sr, at 10.9×10¹⁴ cations/cm²", "family": "thinner and thicker dipole layers between amorphous silica and largely crystalline hafnia", "design": {"dopant": "Sr", "codopant": null, "share": 50, "cations": 12}, "added_cations_1e14_per_cm2": {"Sr": 10.88}, "method": "Learned potentials made this structure. NEP89 quenched the two films, and PET-MAD relaxed them, and then, with every mass set to 25 u, melted the middle of the stack at 5000 K, held it at 3200 K for 4.5 ps, cooled it to 1400 K in 9 ps and then to 100 K, and relaxed it. r²SCAN at 500 eV (PAW, Γ point, dipole correction) then relaxed it for up to 12 steps, towards 0.12 eV/Å. Atoms tagged 0 stayed where the potentials put them, and those tagged 2 moved as one body. The undoped stacks' and crystalline oxides' values were calculated beforehand in the DFT code, with the same PAW files. A threshold shift is the vacuum step of a blank, which is the same stack with a layer of HfO₂, less this stack's. The blank's layer has as many cations as this one. What HSE06 adds to the blank is taken from a blank with eight. No cell was tested for whether bonds still join the silica to the hafnia.", "check_against_measurements": "At this dose the method failed its check. With La, Al and Y, mean shifts from the blank were 0.37 V off, where predicting no shift gives 0.29, though the three came out in the measured order. From the stack with no layer, which wasn't the check's zero, they were 0.20 V off. The measured values were interpolated or scaled from other doses, and the other elements and quantities are unchecked at this one. Measured with Sr alone, in other stacks: the most negative of five caps of unknown dose (Kirsch et al., Applied Physics Letters, 2008), whose shifts were 0.25 to 0.6 V in size (Sivasubramani et al., VLSI Symposium 2007).", "limits": "There is no silicon channel, gate metal or fixed charge, and the layer was put at the interface by hand. The potentials have no explicit long-range electrostatics. PET-MAD's energies favour large dipoles more than r²SCAN's do, so it probably exaggerates differences between layers. The slab's free faces can set its gap. The melt's height is fixed by an assumed volume for each oxide, which the added thickness mostly repeats.", "note": "This is one small glass. Its step scatters from glass to glass by 0.6 to 1.2 V, depending on the layer, so only the mean of many is a prediction. A state's shares are as the DFT code divides it among the atoms, and another division would give other shares.", "zero_of_the_shifts": "The blank only adds HfO₂ to HfO₂, which should shift nothing, yet its vacuum step lies 0.41 ± 0.05 V from that of the stack with no layer, for an unknown cause. So the zero of these shifts is unsure by about that much, and those from the blank were mostly more negative than the measured ones.", "threshold_shift_of_all_cells_V": {"mean": -1.608, "standard_error": 0.092, "cells": 128, "mean_from_the_stack_with_no_layer": -1.198}, "r2SCAN": {"vacuum_step_hafnia_less_silica_eV": 0.943, "slab_gap_eV": 2.956, "highest_filled_state_shares": {"O": 0.95, "Si": 0.0, "Hf": 0.04, "Sr": 0.0}, "lowest_empty_state_shares": {"O": 0.66, "Si": 0.29, "Hf": 0.0, "Sr": 0.05}, "threshold_shift_V": -2.881, "largest_force_left_eV_per_angstrom": 0.067, "dopants": {"Sr": {"effective_coordination_number": 5.18, "oxygen_bond_angstrom": 2.525, "share_of_its_oxygens_on_Si": 0.57, "share_of_its_oxygens_on_Hf": 0.54}}, "Si_O_Si_bridges": 39, "oxygens_on_one_Si": 18, "O_O_bonds": 0}, "structure_from_the_learned_potentials": {"cell_angstrom": [10.5, 10.5, 31.0], "elements": "O O Si O O O O Si O O O Si O O O Si O Si Si O O O O O O O Si O Si Si O O O Si O O Si O Si O Si O O O O Si O O Si O Si O O O O Si O O Si O O Si Si O O Si Si O Si Si O O O Hf O Hf O Hf Hf Hf Hf Hf O O O O O Hf O O O O O O O Hf O Hf O Hf O Hf O O Hf O Hf O Hf O O O Hf O O O O Hf O O O O O Hf O Hf Hf O O O Hf O Hf O O O O Hf O Hf O O O O O Sr O Sr O O Sr Sr O O O O Sr O Sr Sr O Sr O Sr Sr Sr O Sr", "tags": "011101100111100111110100110110010101000001100110000011000111101100001101111222121222221211121211222122211122121111222122121211211211111122222121111111111111111111111111", "positions_angstrom": [[8.967, 6.445, 8.542], [3.885, 9.677, 12.51], [5.812, 3.716, 16.044], [5.13, 6.711, 10.131], [9.405, 0.626, 8.428], [5.593, 9.918, 14.466], [8.982, 4.669, 10.512], [9.169, 3.607, 6.673], [5.308, 5.463, 5.715], [2.415, 4.316, 14.481], [3.227, 0.765, 14.45], [3.966, 9.866, 14.216], [5.472, 1.437, 11.668], [7.286, 8.563, 8.306], [1.901, 3.538, 7.955], [0.786, 1.858, 11.34], [7.334, 0.352, 10.109], [1.977, 4.249, 9.382], [8.949, 0.156, 9.843], [6.061, 7.294, 12.644], [4.008, 9.13, 7.795], [3.54, 4.735, 9.587], [6.119, 5.39, 8.147], [0.86, 5.498, 9.216], [2.842, 9.508, 10.08], [0.134, 2.259, 12.773], [3.455, 10.267, 8.79], [8.148, 2.959, 12.235], [6.327, 6.563, 11.268], [6.698, 5.622, 6.595], [3.082, 10.198, 5.633], [10.039, 0.926, 10.766], [2.336, 0.606, 7.967], [9.483, 8.098, 15.773], [7.866, 4.524, 6.248], [7.97, 8.359, 16.293], [9.377, 0.523, 6.801], [7.292, 7.122, 6.24], [1.704, 3.716, 6.353], [3.676, 7.601, 5.5], [1.979, 0.696, 6.372], [7.061, 4.622, 16.557], [10.385, 9.457, 15.66], [3.804, 6.419, 7.679], [4.608, 0.813, 9.313], [2.859, 4.377, 16.017], [6.575, 4.958, 11.426], [8.884, 2.026, 6.349], [8.414, 7.812, 9.217], [9.402, 3.874, 8.258], [4.685, 5.792, 8.87], [0.396, 0.261, 6.224], [1.388, 3.167, 10.507], [4.5, 4.791, 16.142], [2.661, 4.949, 5.79], [9.754, 5.168, 9.163], [0.123, 4.007, 5.991], [9.074, 2.494, 14.793], [7.639, 3.817, 10.979], [1.409, 8.852, 12.303], [7.654, 7.341, 10.61], [7.172, 8.71, 6.672], [9.033, 2.023, 13.253], [6.807, 2.85, 9.887], [8.358, 9.813, 6.303], [4.127, 9.036, 6.178], [3.829, 6.07, 6.096], [2.122, 2.226, 5.796], [2.504, 9.799, 11.654], [5.97, 1.433, 10.176], [5.762, 9.239, 6.006], [9.312, 9.028, 9.908], [8.941, 2.352, 19.89], [3.894, 1.901, 18.248], [2.284, 9.862, 19.919], [3.831, 9.418, 23.966], [0.33, 5.536, 25.446], [2.078, 1.581, 25.069], [0.65, 6.162, 18.43], [7.326, 4.174, 23.976], [5.915, 6.381, 21.397], [2.079, 6.833, 25.074], [9.069, 5.584, 23.494], [7.331, 7.981, 25.501], [9.067, 0.333, 23.483], [0.329, 7.979, 25.496], [3.64, 9.507, 21.948], [0.329, 4.17, 23.971], [6.783, 1.55, 21.08], [5.602, 2.403, 17.021], [2.373, 2.073, 19.678], [5.582, 8.303, 23.685], [5.007, 7.997, 17.463], [2.078, 5.583, 23.49], [3.66, 6.642, 21.194], [2.32, 8.136, 21.052], [7.326, 2.728, 25.498], [7.328, 9.419, 23.966], [9.075, 3.057, 23.682], [9.489, 7.967, 21.133], [9.078, 8.303, 23.682], [0.328, 9.418, 23.967], [7.323, 0.286, 25.44], [0.475, 4.015, 21.829], [3.924, 9.215, 18.523], [0.521, 9.203, 21.87], [9.074, 1.583, 25.068], [5.577, 3.057, 23.684], [2.228, 0.786, 21.327], [5.58, 5.585, 23.492], [4.927, 3.359, 19.386], [4.13, 1.442, 21.612], [0.355, 2.798, 19.383], [9.682, 7.332, 19.245], [3.83, 0.284, 25.439], [2.08, 3.054, 23.679], [0.329, 2.727, 25.491], [8.782, 0.831, 21.22], [5.576, 0.334, 23.48], [3.829, 7.978, 25.496], [6.768, 4.437, 21.673], [2.079, 8.304, 23.682], [0.814, 6.757, 21.147], [5.58, 6.832, 25.079], [7.355, 9.75, 21.916], [5.354, 3.006, 21.262], [5.577, 1.579, 25.069], [7.688, 7.21, 21.39], [3.792, 4.15, 21.905], [0.321, 0.286, 25.439], [5.512, 10.339, 21.229], [5.283, 8.589, 20.176], [2.021, 5.056, 21.391], [10.378, 7.047, 16.708], [9.062, 9.728, 20.029], [0.32, 1.344, 21.105], [7.326, 5.537, 25.456], [9.078, 6.834, 25.078], [3.826, 2.726, 25.498], [3.829, 4.17, 23.973], [2.076, 0.331, 23.486], [9.545, 7.25, 14.352], [3.829, 5.536, 25.448], [6.161, 5.979, 19.522], [2.752, 2.987, 16.843], [7.518, 4.038, 19.02], [1.812, 4.75, 19.419], [5.768, 7.45, 15.246], [5.938, 3.098, 14.573], [9.978, 4.511, 18.246], [7.209, 8.047, 18.7], [7.113, 0.943, 15.516], [3.454, 8.495, 14.868], [4.983, 0.384, 19.191], [0.238, 1.622, 17.86], [2.069, 0.918, 11.621], [4.043, 2.676, 13.193], [8.455, 0.497, 13.183], [6.308, 9.708, 12.201], [1.22, 1.254, 15.669], [2.082, 5.602, 16.771], [4.046, 5.778, 18.541], [3.071, 0.164, 17.418], [9.3, 4.716, 15.792], [0.379, 9.777, 18.315], [1.662, 7.078, 14.694], [2.306, 7.649, 18.911], [9.676, 8.928, 12.67]]}, "structure_after_r2SCAN": {"cell_angstrom": [10.5, 10.5, 31.0], "elements": "O O Si O O O O Si O O O Si O O O Si O Si Si O O O O O O O Si O Si Si O O O Si O O Si O Si O Si O O O O Si O O Si O Si O O O O Si O O Si O O Si Si O O Si Si O Si Si O O O Hf O Hf O Hf Hf Hf Hf Hf O O O O O Hf O O O O O O O Hf O Hf O Hf O Hf O O Hf O Hf O Hf O O O Hf O O O O Hf O O O O O Hf O Hf Hf O O O Hf O Hf O O O O Hf O Hf O O O O O Sr O Sr O O Sr Sr O O O O Sr O Sr Sr O Sr O Sr Sr Sr O Sr", "tags": "011101100111100111110100110110010101000001100110000011000111101100001101111222121222221211121211222122211122121111222122121211211211111122222121111111111111111111111111", "positions_angstrom": [[8.967, 6.445, 8.542], [3.844, 9.684, 12.475], [5.65, 3.742, 15.994], [5.105, 6.738, 10.107], [9.405, 0.626, 8.428], [5.471, 9.942, 14.491], [8.969, 4.673, 10.499], [9.169, 3.607, 6.673], [5.308, 5.463, 5.715], [2.315, 4.339, 14.382], [3.053, 0.698, 14.397], [3.857, 9.832, 14.191], [5.451, 1.464, 11.665], [7.286, 8.563, 8.306], [1.901, 3.538, 7.955], [0.746, 1.864, 11.338], [7.323, 0.354, 10.105], [1.972, 4.248, 9.387], [8.935, 0.146, 9.844], [6.015, 7.322, 12.616], [4.008, 9.13, 7.795], [3.539, 4.729, 9.571], [6.119, 5.39, 8.147], [0.86, 5.498, 9.216], [2.818, 9.505, 10.052], [0.07, 2.263, 12.758], [3.455, 10.267, 8.79], [8.098, 2.994, 12.216], [6.302, 6.594, 11.248], [6.698, 5.622, 6.595], [3.082, 10.198, 5.633], [10.012, 0.942, 10.75], [2.336, 0.606, 7.967], [9.34, 8.073, 15.731], [7.866, 4.524, 6.248], [7.843, 8.361, 16.272], [9.377, 0.523, 6.801], [7.292, 7.122, 6.24], [1.704, 3.716, 6.353], [3.676, 7.601, 5.5], [1.979, 0.696, 6.372], [6.894, 4.684, 16.448], [10.193, 9.447, 15.436], [3.804, 6.419, 7.679], [4.608, 0.813, 9.313], [2.703, 4.364, 15.938], [6.547, 4.987, 11.377], [8.884, 2.026, 6.349], [8.414, 7.812, 9.217], [9.402, 3.874, 8.258], [4.685, 5.792, 8.87], [0.396, 0.261, 6.224], [1.366, 3.18, 10.508], [4.334, 4.8, 16.089], [2.661, 4.949, 5.79], [9.754, 5.168, 9.163], [0.123, 4.007, 5.991], [8.974, 2.526, 14.775], [7.604, 3.84, 10.956], [1.355, 8.852, 12.23], [7.627, 7.339, 10.578], [7.172, 8.71, 6.672], [8.96, 2.057, 13.244], [6.787, 2.86, 9.861], [8.358, 9.813, 6.303], [4.127, 9.036, 6.178], [3.829, 6.07, 6.096], [2.122, 2.226, 5.796], [2.466, 9.798, 11.624], [5.964, 1.439, 10.183], [5.762, 9.239, 6.006], [9.309, 9.027, 9.891], [8.709, 2.352, 19.817], [3.692, 1.911, 18.219], [2.073, 9.856, 19.844], [3.6, 9.422, 23.889], [0.098, 5.54, 25.369], [1.847, 1.585, 24.992], [0.435, 6.183, 18.464], [7.095, 4.178, 23.899], [5.681, 6.372, 21.333], [1.848, 6.837, 24.997], [8.838, 5.588, 23.418], [7.1, 7.986, 25.424], [8.835, 0.337, 23.406], [0.097, 7.983, 25.42], [3.408, 9.507, 21.869], [0.097, 4.174, 23.894], [6.55, 1.558, 21.001], [5.475, 2.458, 17.012], [2.154, 2.065, 19.603], [5.35, 8.307, 23.608], [4.809, 7.992, 17.394], [1.846, 5.587, 23.414], [3.447, 6.641, 21.13], [2.109, 8.134, 20.98], [7.095, 2.733, 25.422], [7.097, 9.424, 23.889], [8.844, 3.061, 23.606], [9.251, 7.974, 21.074], [8.846, 8.307, 23.605], [0.096, 9.423, 23.891], [7.092, 0.291, 25.364], [0.26, 3.999, 21.731], [3.714, 9.214, 18.444], [0.307, 9.181, 21.784], [8.843, 1.587, 24.992], [5.346, 3.061, 23.608], [2.006, 0.777, 21.262], [5.349, 5.59, 23.416], [4.68, 3.374, 19.338], [3.903, 1.439, 21.523], [0.132, 2.804, 19.341], [9.425, 7.348, 19.183], [3.599, 0.288, 25.362], [1.849, 3.058, 23.603], [0.098, 2.731, 25.415], [8.546, 0.843, 21.151], [5.344, 0.338, 23.404], [3.598, 7.982, 25.42], [6.544, 4.439, 21.594], [1.848, 8.308, 23.605], [0.594, 6.734, 20.976], [5.349, 6.837, 25.002], [7.128, 9.756, 21.835], [5.13, 3.009, 21.214], [5.345, 1.584, 24.992], [7.446, 7.222, 21.312], [3.565, 4.149, 21.834], [0.089, 0.29, 25.362], [5.29, 10.343, 21.163], [5.048, 8.598, 20.105], [1.806, 5.046, 21.322], [10.289, 7.141, 16.712], [8.83, 9.739, 19.963], [0.094, 1.326, 21.022], [7.094, 5.541, 25.38], [8.846, 6.838, 25.001], [3.594, 2.73, 25.422], [3.598, 4.174, 23.896], [1.844, 0.335, 23.409], [9.383, 7.155, 14.355], [3.597, 5.54, 25.371], [5.933, 5.981, 19.454], [2.616, 2.952, 16.723], [7.282, 4.032, 18.956], [1.619, 4.728, 19.35], [5.652, 7.402, 15.242], [5.773, 3.069, 14.542], [9.76, 4.544, 18.216], [6.996, 8.037, 18.671], [6.985, 1.002, 15.543], [3.361, 8.426, 14.773], [4.78, 0.389, 19.098], [0.014, 1.615, 17.815], [2.031, 0.924, 11.587], [3.892, 2.614, 13.184], [8.368, 0.544, 13.148], [6.28, 9.749, 12.271], [1.093, 1.219, 15.688], [1.875, 5.543, 16.699], [3.825, 5.774, 18.482], [2.846, 0.162, 17.347], [9.17, 4.759, 15.778], [0.154, 9.772, 18.304], [1.558, 6.998, 14.676], [2.114, 7.643, 18.834], [9.689, 9.029, 12.878]]}, "run_times": ["melt and quench of 2 cells with the learned potential PET-MAD, 64 runs (168 atoms): 3,206 to 5,577 s each on 4 vCPUs (AMD EPYC, Intel Xeon).", "r²SCAN relaxation, 128 runs (168 atoms): 98 to 1,326 s each on 16 vCPUs (AMD EPYC, Intel Xeon).", "HSE06 single point, 4 runs (168 atoms): 426 to 1,154 s each on 16 vCPUs (AMD EPYC, Intel Xeon)."]}